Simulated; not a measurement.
{"formula": "PbSe", "space_group": "Fm-3m", "property": "relaxed structure and ground state", "method": {"name": "r²SCAN", "program": "dft", "spin_orbit_shift_from": {"band gap": "r²SCAN+SOC", "formation energy": "r²SCAN+SOC"}, "in_general": "The crystal is relaxed with density functional theory in a plane-wave PAW code, using r²SCAN, a meta-GGA functional, with spin. DFT starts from a learned potential's guess (PET-MAD or PET-OMat) where that lies near the starting structure, and from the starting structure too where the guess goes far. A few collinear magnetic orders are tried wherever a moment survives, and the relaxation keeps the starting symmetry unless such an order lowers it. All this is at 0 K, for perfectly ordered crystals, without zero-point energy, spin–orbit coupling, a Hubbard U or long-range dispersion forces."}, "values": {"volume_Å3_per_atom": 29.46, "density_g_per_cm3": 8.06, "formation_energy_eV_per_atom": -0.676, "cohesive_energy_eV_per_atom": 3.35, "band_gap_eV": 0.66, "least_direct_gap_eV": 0.66, "formation_energy_with_spin_orbit_eV_per_atom": -0.566, "band_gap_with_spin_orbit_eV": 0.11, "magnetic_order": "none"}, "structure": {"cell": {"a": 6.177}, "sites": [["Pb", "4a", 0, 0, 0], ["Se", "4b", 0.5, 0.5, 0.5]], "relaxed_in": "r²SCAN", "starting_structure": "a measured one from the Crystallography Open Database", "before_relaxation": {"space_group": "Fm-3m", "cell": {"a": 6.121}, "sites": [["Pb", "4a", 0, 0, 0], ["Se", "4b", 0.5, 0.5, 0.5]]}}, "measured": ["Measured at 298 K: a = 6.121 Å (Noda et al., Acta Crystallographica C, 1987; COD 9011360). The relaxed volume is 2.8% larger."], "notes_on_the_results": {"notes": ["Relaxed PbSe: space group Fm-3m, 2 atoms in the primitive cell, 29.46 Å³ per atom, 8.06 g/cm³", "Neighbours: Pb has 6 Se at 3.09 Å [PbSe₆ octahedron]. Se has 6 Pb at 3.09 Å.", "Formation energy: −0.676 eV per atom, from fcc Pb (space group Fm-3m) and trigonal Se (space group P3_121).", "Magnetism: no moments survive from a start with parallel spins.", "Band gap (r²SCAN): 0.66 eV, direct, at L.", "Band gap in r²SCAN, with spin–orbit coupling: 0.11 eV, against 0.66 eV without it. With it the gap is direct, or nearly so. The gaps alone don't show whether the coupling has inverted the bands.", "In r²SCAN the coupling raises the formation energy by 0.110 eV per atom, to −0.566."]}, "run_times": {"this_calculation": ["r²SCAN single point, 3 runs (2 atoms): from 1 s (6×6×6 k-mesh) to 2 s (9×9×9 k-mesh) on 4 vCPUs (Intel Xeon), summing to 5 s.", "r²SCAN relaxation (2 atoms, 7×7×7 k-mesh, 4 steps): 4 s on 4 vCPUs (Intel Xeon).", "r²SCAN single point with band energies, 2 runs (2 atoms, 7×7×7 k-mesh): 1 s (bands at 3 k-points) and 2 s (bands at 73 k-points) on 4 vCPUs (Intel Xeon).", "r²SCAN+SOC single point with band energies, 2 runs (2 atoms, 6×6×6 k-mesh): 4 s (bands at 7 k-points) and 7 s (with a search for the band edges over many further k-points) on 4 vCPUs (Intel Xeon).", "Together these used 92 vCPU-seconds."]}}